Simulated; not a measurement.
{"formula": "YZnPO", "space_group": "R-3m", "property": "point defect", "of": {"defect": "N on O's site"}, "method": {"name": "DD-RSH-CAM supercell at one k-point, with the atoms held where r²SCAN left them after a search in PBEsol, and corrected for its size", "program": "VASP 6.6.1, with our DFT code for the band gap and the permittivities, and pydefect 0.10.1 for the correction", "known_error": "Four deep acceptors' levels were 0.4 to 1.2 eV deeper than measured."}, "notes": ["Charges from +1 to −1 were calculated, in a supercell of 56 atoms whose images lie 10.3 Å apart. There, at one mean-value k-point, away from Γ, VASP relaxed ten defect structures with PBEsol, and then, with r²SCAN, the best at each charge that the defect held. A relaxation stops, often at its first step in the second functional, once it is predicted to gain under 4 meV more in the first or 8 meV in the second, and that gain is counted. One that runs out of steps may have up to 50 meV left. The size correction (after Kumagai and Oba) uses a static permittivity of 16 to 21 by axis.", "Only the nearest neighbours are listed, so longer bonds may be left out.", "The remaining notes are on the crystal's structure and ground state.", "The gap in r²SCAN is typically 20 to 30% too narrow, by our tests."], "caution": "Some of these results are doubtful; see the notes after them.", "structure": {"cell": {"a": 3.875, "c": 30.299}, "sites": [["Y", "6c", 0, 0, 0.1203], ["Zn", "6c", 0, 0, 0.3037], ["P", "6c", 0, 0, 0.3877], ["O", "6c", 0, 0, 0.1945]], "relaxed_in": "r²SCAN", "starting_structure": "a calculated one from the Materials Project"}, "values": {"host_band_gap_eV": 2.28, "stable_charges": [0, -1], "transition_levels": [{"charges": "0/-1", "above_valence_band_eV": 0.02, "below_conduction_band_eV": 2.26, "kind": "shallow acceptor"}]}, "ground_state": {"method": "r²SCAN", "program": "our DFT code", "energy_above_hull_meV_per_atom": 0, "magnetic_order": "none"}, "notes_on_the_results": {"notes": ["VASP then ran DD-RSH-CAM on two of the defect's structures and on the perfect cell, with the atoms held. Those are the states that were stable in r²SCAN or might become so, and the hybrid hasn't tested any other charge. The valence-band top is the perfect cell's highest level, moved by r²SCAN's step from its k-point to the true top, and the gap of 2.3 eV is DD-RSH-CAM's by our DFT code. DD-RSH-CAM's share of exact exchange falls from 100% at short range to 13% at long range, which is the inverse of the crystal's electronic permittivity, and is half way between at 0.4 Å.", "As the Fermi level rises through the gap, the defect's charge goes from 0 to −1. (0/−1) is shallow: no deeper state of its hole was found, and a hydrogen-like model with a calculated band mass of 0.53 free-electron masses binds it by roughly 0.023 eV. No positive state was found to be stable in the gap.", "Counting from the valence-band top, the study from r²SCAN's energies, in HSE06's gap of 2.0 eV, has (0/−1) shallow, about 0.023 eV from the valence-band top by a hydrogen-like model.", "At a charge of −1, it has 4 Y at 2.21 to 2.26 Å, where O had 4 Y at 2.25 to 2.31 Å.", "In DD-RSH-CAM some of the charge is in a band at a charge of 0, so that state is left out.", "These further numbers aren't settled. A state at a charge of 0 isn't counted, since some of the charge is in a band. If it is counted, then by DD-RSH-CAM's own states, at 0 and −1, (0/−1) lies 0.19 eV above the valence-band top. The energy of so spread a hole depends on the cell. At its one k-point, the perfect crystal's highest filled level lies 0.23 eV below the valence-band top, and the hole gains up to 0.25 eV by exchange with itself.", "A shallow level's depth isn't the hybrid's own, since the model takes its mass and permittivity from the study in r²SCAN. In our tests on nine oxides of Zn, Cd or main-group metals, DD-RSH-CAM's gap was always wider than the measured one, by 0.7 eV on average. So this gap may be too wide, and levels may lie nearer one edge or both than is given.", "The remaining notes are on the crystal's structure and ground state.", "Learned potentials relaxed some other structures of this formula and put them higher, and DFT didn't calculate them, so one may still be lower."]}, "run_times": {"this_property": ["Our DFT code, r²SCAN DFPT permittivity and Born charges with their ground state (8 atoms, 121 k-points, further k-points of its own for the field's response): 18 s on 16 vCPUs (AMD EPYC).", "Our DFT code, RPA@r²SCAN dielectric matrix at one q-point with its ground state (8 atoms, 4 k-points, 1,179 empty bands, 150 eV screening cutoff): 8 s on 16 vCPUs (AMD EPYC).", "Our DFT code, DD-RSH-CAM single point (8 atoms, 100 k-points): 14 s on 16 vCPUs (AMD EPYC).", "Our DFT code, DD-RSH-CAM's screened stand-in single point with band energies (8 atoms, 100 k-points, bands at 2 k-points): 52 s on 16 vCPUs (AMD EPYC).", "Our DFT code, r²SCAN single point (8 atoms, 100 k-points): 6 s on 4 vCPUs (AMD EPYC).", "Our DFT code, HSE06 single point with band energies (8 atoms, 100 k-points, bands at 2 k-points): 32 s on 16 vCPUs (AMD EPYC).", "Our DFT code, r²SCAN single point with band energies (8 atoms, 169 k-points, bands at 4 k-points): 7 s on 4 vCPUs (AMD EPYC).", "Our DFT code, r²SCAN DFPT Γ-point phonons, permittivity and Born charges with their ground state (8 atoms, 121 k-points, further k-points of its own for the field's response): 25 s on 16 vCPUs (AMD EPYC).", "pydefect, finite-size charge corrections, 10 runs: 2 to 3 s each on 4 vCPUs (AMD EPYC), summing to 23 s.", "Its runs, timed or not, include those on the perfect crystal, and the semilocal search for the defect's structures."]}}